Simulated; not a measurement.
{"title": "The resistivity that dilute Si adds to Ta", "method": "Plane-wave PAW DFT in our DFT code, at 570 eV with a Fermi–Dirac smearing of 0.1 eV. In a small cell of 64 sites, r²SCAN relaxed each defect from one or more shaken starts with no symmetry, and the lowest end was searched for lower electronic and magnetic states in each functional but LAK, which is run without spin, and only where r²SCAN finds no moment. A moment that gains under 0.01 eV is dropped. That form, and up to two within 0.2 eV of it, were then relaxed with their symmetry held in a large cell of 216 sites at the crystal's own lattice, which chose between them. The resistivity is that of a lone defect in the infinite metal, to all orders in the large cell's self-consistent potential (on 4×4×4 k-points), and is averaged over its equivalent sites and orientations. One at.% is one defect for each 100 of the crystal's atoms. PBEsol, RPBE and LAK take the same structure, scaled to their own volume of the crystal. It's the cold, dilute limit, with no phonons, clusters or Kondo effect, and with no spin–orbit coupling unless that is named.", "our tests": "In our r²SCAN tests on about ten symmetric defects in six good metals, a denser mesh or a smearing of 0.04 eV changed the resistivity by at most 2%, and a cell of half the size by at most 4% (or 5% for one very weak scatterer). On 28 impurities' places, about twice as many fresh starts of the same kinds found nothing lower by more than about 0.01 eV, but other kinds of start often did. The functionals' spread is no bound on the error. Where H, B, C, N, O, F, P, S, Cl or Ar stands for a host atom, it was also searched from farther off that site. That found a lower form or pair at about one site in five, as their records say. Other guests had that search only in a few roomy hosts. About 600 of the searched sites also had a wider search in VASP, which led to a still lower form or pair at about 4% of them, so some of the rest probably have one too.", "lab check": "This method passed its lab check on elemental metals. The main method differed from the measured residual resistivities of 67 solutes and vacancies, in 12 elemental metals, by 30% on average, where our limit for passing is 35%. The 6 vacancies were off by a factor of 1.6 on average (5 too high), and the 12 solutes in cobalt by a factor of 1.6 on average (11 too low). The worst was a magnetic solute, too low by a factor of 4.9 in r²SCAN, but within a quarter in three other functionals. The main method differed from 6 less certain values, among them Ru's only two, by a factor of 2.3 on average. We found no measurement for Rh, Ir or a compound.", "host": {"formula": "Ta", "structure": "bcc", "space group": "Im-3m (229)", "a, b and c in r²SCAN, Å": [3.305, 3.305, 3.305]}, "defects": [{"defect": "Si on the Ta site", "the added resistivity in the dilute limit, in µΩ·cm per at.%, as a mean over directions": {"r²SCAN": 5.41, "PBEsol": 5.12, "RPBE": 5.45, "LAK": 5.97}, "the methods' range, as % of their mean": 15, "that resistivity from the small cell, in r²SCAN": {"relaxed": 5.33, "with the host's atoms left on their sites": 5.4, "relaxed, with spin–orbit coupling": 5.33}, "the relaxed defect, in r²SCAN": {"nearest atoms' distances from it, Å (and those of their sites in the perfect crystal)": ["8 Ta at 2.84 (2.86)", "6 Ta at 3.29 (3.31)"], "largest move of a host atom, Å": 0.02, "swelling of the crystal at a fixed number of sites, Å³, from the stress": -5.1, "Bader charge, e": -1.13}, "search": {"starts": 1}}], "series": ["The resistivity of Si in place of an atom in conductors for wiring", "The resistivity of foreign atoms on the Ta site of Ta"], "structures, in r²SCAN": {"crystal": {"primitive vectors, Å": [[-1.6527, 1.6527, 1.6527], [1.6527, -1.6527, 1.6527], [1.6527, 1.6527, -1.6527]], "atoms, Å": ["Ta 0 0 0"], "supercell, in primitive vectors": [[6, 0, 0], [0, 6, 0], [0, 0, 6]]}, "Si on the Ta site": {"place in the crystal, Å": [0.0, 0.0, 0.0], "nearest atoms, from there": ["Si 0 0 0", "Ta 1.641 1.641 -1.641", "Ta -1.641 -1.641 1.641", "Ta 1.641 -1.641 1.641", "Ta -1.641 1.641 -1.641", "Ta -1.641 1.641 1.641", "Ta 1.641 1.641 1.641", "Ta 1.641 -1.641 -1.641", "Ta -1.641 -1.641 -1.641", "Ta 3.294 0 0", "Ta -3.294 0 0", "Ta 0 3.294 0", "Ta 0 0 3.294", "Ta 0 -3.294 0", "Ta 0 0 -3.294", "Ta 0 -3.298 3.298", "Ta 0 3.298 -3.298", "Ta -3.298 0 3.298", "Ta 3.298 3.298 0", "Ta 3.298 0 3.298", "Ta -3.298 3.298 0", "Ta 0 3.298 3.298", "Ta 0 -3.298 -3.298", "Ta 3.298 0 -3.298", "Ta 3.298 -3.298 0", "Ta -3.298 0 -3.298", "Ta -3.298 -3.298 0"]}}, "run_times": ["r²SCAN relaxation of the perfect crystal in our DFT code (1 atoms): 8 s on 8 vCPUs (AMD EPYC).", "r²SCAN relaxations from several starts, without symmetry, in our DFT code (64 atoms): 1,366 s on 16 vCPUs (Intel Xeon 6975P-C).", "r²SCAN search for lower electronic states in our DFT code (64 atoms): 2,551 s on 16 vCPUs (Intel Xeon).", "PBEsol stresses of the perfect crystal, for its volume, in our DFT code (1 atoms): 8 s on 8 vCPUs (AMD EPYC).", "PBEsol search for lower electronic states in our DFT code (64 atoms): 1,763 s on 16 vCPUs (Intel Xeon Platinum 8488C).", "RPBE stresses of the perfect crystal, for its volume, in our DFT code (1 atoms): 8 s on 8 vCPUs (AMD EPYC).", "RPBE search for lower electronic states in our DFT code (64 atoms): 461 s on 16 vCPUs (Intel Xeon).", "r²SCAN relaxation in our DFT code (216 atoms): 455 s on 16 vCPUs (Intel Xeon 6975P-C).", "r²SCAN residual resistivity in our DFT code, in which at least one calculation stopped for want of memory: 1,069 s on 16 vCPUs (Intel Xeon Platinum 8488C).", "r²SCAN residual resistivity in our DFT code (216 atoms): 34 s on one H100.", "PBEsol residual resistivity in our DFT code, in which at least one calculation stopped for want of memory: 386 s on 16 vCPUs (AMD EPYC 9R45).", "PBEsol residual resistivity in our DFT code (216 atoms): 34 s on one H100.", "RPBE residual resistivity in our DFT code, in which at least one calculation stopped for want of memory: 876 s on 16 vCPUs (Intel Xeon).", "RPBE residual resistivity in our DFT code (216 atoms): 30 s on one H100.", "LAK stresses of the perfect crystal, for its volume, in our DFT code (1 atoms): 8 s on 8 vCPUs (AMD EPYC).", "LAK residual resistivity in our DFT code, in which at least one calculation stopped for want of memory: 592 s on 16 vCPUs (Intel Xeon).", "LAK residual resistivity in our DFT code (216 atoms): 35 s on one H100.", "r²SCAN residual resistivity in our DFT code, 2 runs (64 atoms): 115 to 206 s each on 16 vCPUs (AMD EPYC 9755, Intel Xeon 6975P-C).", "r²SCAN+SOC residual resistivity in our DFT code, in which at least one calculation stopped for want of memory: 1,274 s on 16 vCPUs (AMD EPYC 9755).", "r²SCAN+SOC residual resistivity in our DFT code (64 atoms): 29 s on one H100.", "r²SCAN single point on the perfect supercell in our DFT code, 2 runs (64 to 216 atoms): 75 to 311 s each on 16 vCPUs (Intel Xeon, Intel Xeon 6975P-C).", "PBEsol single point on the perfect supercell in our DFT code (216 atoms): 241 s on 16 vCPUs (Intel Xeon 6975P-C).", "RPBE single point on the perfect supercell in our DFT code (216 atoms): 141 s on 16 vCPUs (AMD EPYC).", "r²SCAN stresses of the perfect crystal, for its volume, in our DFT code (1 atoms): 9 s on 8 vCPUs (AMD EPYC)."]}